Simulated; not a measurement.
{"formula": "Ba2GeO2S2", "space_group": "P2_1/m", "property": "Seebeck coefficient against doping and temperature", "of": {"carriers": "electrons"}, "method": {"name": "Boltzmann equation at a constant relaxation time, on HSE06's bands with spin–orbit coupling, as our own script fitted them to its levels and r²SCAN's", "program": "The DFT code and BoltzTraP2 26.3.1", "known_error": "In our only tests with gaps over 1 eV in r²SCAN, on three oxides and TiCoSb, whose gaps reach 2.2 eV, it fell short of all 14 measured coefficients, typically by a third."}, "notes": ["BoltzTraP2 interpolated the bands from 424 k-points that symmetry leaves distinct, and misses further points near the edges by about 1 meV.", "Each mass is that of one parabolic band with as many electrons and the same conductivity or Seebeck coefficient.", "The values without an axis are for grains of all orientations side by side. In so low a symmetry the axes are the conductivity's principal ones, which are found anew at each doping and temperature.", "While one sign of carrier conducts, the coefficient depends on how the relaxation time changes with energy, and not on its length. The second set of values has scattering in proportion to the density of states, which in doped crystals missed measurements by more, nearly always falling short, and sometimes had the wrong sign.", "Doping only moves the Fermi level in the static crystal's bands, which is crude at 10²¹ per cm³. Phonon drag and polarons are left out, and whether the crystal can be so doped or so heated isn't calculated.", "The remaining notes are on the crystal's structure and ground state.", "The gap in r²SCAN is typically 20 to 30% too narrow, by our tests."], "structure": {"cell": {"a": 6.651, "b": 6.207, "c": 8.037, "beta": 107.91}, "sites": [["Ba", "2e", 0.1878, 0.25, 0.0347], ["Ba", "2e", 0.2089, 0.25, 0.5516], ["Ge", "2e", 0.7728, 0.25, 0.1984], ["O", "4f", 0.0546, 0.5249, 0.7537], ["S", "2e", 0.5955, 0.25, 0.3875], ["S", "2e", 0.6207, 0.25, 0.914]], "relaxed_in": "r²SCAN", "starting_structure": "a calculated one from the Open Quantum Materials Database"}, "values": {"net_doping_per_cm3": [1e+18, 1e+19, 1e+20, 1e+21], "seebeck_coefficient_microvolt_per_K": {"300 K": [-440, -246, -89, -32], "600 K": [-534, -338, -158, -62], "900 K": [-596, -399, -213, -89]}, "seebeck_coefficient_with_scattering_by_density_of_states_microvolt_per_K": {"300 K": [-388, -200, -58, -11], "600 K": [-478, -283, -108, -16], "900 K": [-530, -332, -146, -27]}, "seebeck_coefficient_by_axis_microvolt_per_K": {"best conducting": {"300 K": [-441, -248, -91, -38], "600 K": [-538, -342, -164, -71], "900 K": [-605, -408, -224, -102]}, "second": {"300 K": [-440, -247, -89, -15], "600 K": [-532, -336, -155, -36], "900 K": [-586, -389, -200, -58]}, "third": {"300 K": [-435, -241, -82, -30], "600 K": [-521, -324, -143, -51], "900 K": [-576, -379, -192, -69]}}, "conductivity_over_relaxation_time_1e18_per_ohm_m_s": {"300 K": [0.047, 0.47, 4.6, 37], "600 K": [0.046, 0.46, 4.4, 37], "900 K": [0.044, 0.44, 4.3, 36]}, "conductivity_over_relaxation_time_by_axis_1e18_per_ohm_m_s": {"best conducting": {"300 K": [0.079, 0.79, 7.8, 75], "600 K": [0.078, 0.78, 7.7, 75], "900 K": [0.077, 0.77, 7.6, 74]}, "second": {"300 K": [0.038, 0.38, 3.7, 24], "600 K": [0.037, 0.37, 3.6, 23], "900 K": [0.035, 0.35, 3.3, 22]}, "third": {"300 K": [0.025, 0.24, 2.2, 13], "600 K": [0.022, 0.22, 2.0, 12], "900 K": [0.02, 0.19, 1.8, 12]}}, "fermi_level_above_the_conduction_band_bottom_eV": {"300 K": [-0.07, 0.0, 0.11, 0.43], "600 K": [-0.19, -0.07, 0.09, 0.42], "900 K": [-0.34, -0.15, 0.05, 0.4]}, "conductivity_mass_in_electron_masses": {"300 K": [0.6, 0.6, 0.62, 0.75], "600 K": [0.62, 0.62, 0.64, 0.77], "900 K": [0.64, 0.65, 0.66, 0.79]}, "seebeck_mass_in_electron_masses": {"300 K": [0.66, 0.66, 0.68, 1.1], "600 K": [0.68, 0.69, 0.71, 1.1], "900 K": [0.74, 0.74, 0.77, 1.1]}, "highest_power_factor_over_relaxation_time_1e10_W_per_m_K2_s": {"300 K": 4.0, "600 K": 14, "900 K": 29}, "doping_at_that_power_factor_per_cm3": {"300 K": 9e+20, "600 K": 1e+21, "900 K": 1e+21}, "seebeck_coefficient_at_that_power_factor_microvolt_per_K": {"300 K": -35, "600 K": -63, "900 K": -89}, "with_a_coefficient_of_at_least_100_microvolt_per_K": {"highest_power_factor_over_relaxation_time_1e10_W_per_m_K2_s": {"300 K": 3.8, "600 K": 12, "900 K": 28}, "doping_at_that_power_factor_per_cm3": {"300 K": 5e+19, "600 K": 3e+20, "900 K": 7e+20}, "seebeck_coefficient_at_that_power_factor_microvolt_per_K": {"300 K": -128, "600 K": -100, "900 K": -101}}, "gap_of_these_bands_eV": 4.0}, "ground_state": {"method": "r²SCAN", "program": "dft", "energy_above_hull_meV_per_atom": 16, "magnetic_order": "none"}, "notes_on_the_results": {"notes": ["The bands are r²SCAN's, corrected by a fit to HSE06's own levels at 38 k-points. Near the edges the fit misses a point that is left out of it by about 2 meV, on average.", "The bands have a gap of 4.00 eV, against a gap of 3.30 eV in r²SCAN with spin–orbit coupling.", "Within 0.3 eV of their bottom, the conduction bands have minima at the zone-boundary point k = (0.5, 0, 0) (one valley). Here k is in the reciprocal axes of the conventional cell. Valleys with a barrier of under 15 meV between them count as one.", "The highest power factor is sought among the dopings of 10¹⁷ to 10²¹ per cm³ that give the coefficient the carriers' own sign, and leave the Fermi level within 0.5 eV of the gap. At 900 K it is still rising at one of those limits. At 300, 600 and 900 K its coefficient is under 100 μV/K in size, so the carriers' own conduction of heat would leave a poor thermoelectric."]}, "run_times": {"this_property": ["r²SCAN+SOC single point with band energies, 7 runs (14 atoms, 30 k-points): from 16 s (bands at 8 k-points) to 36 s (bands at 106 k-points) on 16 vCPUs, summing to 3.0 min.", "Gaussian-process model of a hybrid's correction to the bands, 3 runs: 2 s each on 4 vCPUs (AMD EPYC), summing to 6 s.", "HSE06+SOC single point with band energies, 2 runs (14 atoms, 18 k-points, light settings): 91 s (bands at 18 k-points) and 2.4 min (bands at 12 k-points) on 16 vCPUs.", "BoltzTraP2, band interpolation and Boltzmann transport (14 atoms, 10 bands, 424 irreducible k-points): 5 s on 4 vCPUs (AMD EPYC).", "BoltzTraP2, band interpolation and search for valleys (14 atoms, 10 bands, 424 irreducible k-points): 3 s on 4 vCPUs (AMD EPYC).", "Together these used 1.9 vCPU-hours."]}}